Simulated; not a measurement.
{"guest": "F", "face": "NiSi(010)", "about": "F in place of Ni, from the face inwards. That bears on whether it gathers at the face of a growing film of NiSi, or is buried in it. The face was cut from the crystal with a = 5.16, b = 3.36, c = 5.60 Å, with Ni and Si outermost.", "method": "Plane-wave PAW DFT in VASP 6.6.1, with its usual datasets at 450 eV. rev-vdW-DF2 made the structures, from the proposals of the learned potential PET-MAD. RPBE, BEEF-vdW and r²SCAN+rVV10 are single points on those, with all lengths scaled to each one's own lattice. The face is an ideal one, in a small cell with no other defect, and energies are electronic unless they say otherwise. The slab is Ni28Si28, 10.0 Å thick with its lowest 16 atoms held, in a cell of 0.58 nm² by 23.6 Å. Its k-mesh is 3×3 for structures and 5×5 for energies, which are extrapolated from a Gaussian smearing of 0.2 eV, and have a dipole correction. The slab's runs have no spin, and each state was tested for a magnet from one start in rev-vdW-DF2. Against rev-vdW-DF2's, lengths are +1.0% in RPBE, +0.5% in BEEF-vdW, -0.8% in r²SCAN+rVV10. The guest is counted from HF less ½ H2, in the gas, and the atom that it replaces from ferromagnetic solid Ni, which needn't be in equilibrium with this compound.", "search": "One Ni atom was replaced in each of 4 of its planes. At each site, PET-MAD relaxed 32 starts up to 1.5 Å off the site, and DFT the lowest one or two that stayed within 2.4 Å of it and left the other atoms on theirs. Any structure in which whole planes of the film had slid was set aside, even if lower, since these values are for the unfaulted film. The guest may be lower between the atoms, on top of the face, or where a neighbour has filled the site, none of which is sought here, and nor is any barrier.", "known_errors": ["Our check against measurements, mostly quoted ones, had only lone atoms in pure metals, with no halogen and only two on a lattice site. It added the interstitials' zero-point energies. For the deepest H's energy against the enthalpy of solution in the bulk, in 14 cases (H), rev-vdW-DF2 was off by a mean 0.11 eV (24% of their mean size), and by 21% in the changes between them, which met our mark. The first figure is 42% in RPBE, 52% in BEEF-vdW and 23% in r²SCAN+rVV10. For the face's state against the deepest, beside the enthalpy of segregation, in 15 cases (C, S, Si and H), rev-vdW-DF2 was off by a mean 0.29 eV (23% of their mean size), and by 56% in the changes between them, which missed our mark. The first figure is 25% in RPBE, 25% in BEEF-vdW and 30% in r²SCAN+rVV10. Those on a lattice site were off by 0.70 eV (50%) and 0.75 eV (79%), against measurements that we had marked beforehand as weak.", "In random samples, the differences between a case's states and tops moved by a mean 0.01 eV (1% of their mean size) and at most 0.10 eV, in 174 cases, with two more k-points each way in rev-vdW-DF2. Lone atoms' formation energies then moved by a mean 0.01 eV (1% of their mean size) and at most 0.14 eV, in 171 cases. The Bader charges' grid wasn't tested.", "Our DFT code, a second code with its own datasets, differed on the energies between states and tops by a mean 0.02 eV (1% of their mean size) and at most 0.14 eV, in 122 cases, and in r²SCAN+rVV10 by a mean 0.02 eV (1% of their mean size) and at most 0.15 eV, in 122 cases. It didn't repeat the formation energies.", "On lattice sites, a larger slab moved those differences in rev-vdW-DF2 by a mean 0.11 eV (13% of their mean size) and at most 0.53 eV, in 18 cases, and the formation energies by a mean 0.09 eV (5% of their mean size) and at most 0.59 eV, in 20 cases.", "Between the atoms, a larger slab moved those differences in rev-vdW-DF2 by a mean 0.08 eV (4% of their mean size) and at most 0.37 eV, in 9 cases, and the formation energies by a mean 0.05 eV (4% of their mean size) and at most 0.20 eV, in 9 cases.", "With three times the starts, on the same potential, 1 of 119 states and 1 of 15 tops were new or over 0.05 eV lower."], "sites": [{"site_under_the_outermost_atoms_Å": 0.1, "outcome": "No minimum was found with the guest on that site. DFT's starts ended 2 with the guest over 2.4 Å from the site."}, {"site_under_the_outermost_atoms_Å": 1.6, "the_guest_lies": "beside or over the vacancy, rather than in it", "formation_energy_eV": {"rev-vdW-DF2": 3.28, "RPBE": 3.7, "BEEF-vdW": 3.42, "r²SCAN+rVV10": 3.49, "range": "0.42 eV, 12% of their mean size", "signs": "agree"}, "energy_over_that_at_5.0_Å_eV": {"rev-vdW-DF2": 0.09, "RPBE": 0.07, "BEEF-vdW": 0.0, "r²SCAN+rVV10": 0.08, "range": "0.09 eV, of values near zero", "signs": "too near zero to tell"}, "in_rev-vdW-DF2": {"move_off_the_site_Å": 1.0, "height_over_the_clean_face's_outermost_atoms_Å": -1.96, "nearest_neighbours_Å": {"Si": [1.74], "Ni": [2.11]}, "bader_charge_e": -0.91, "largest_move_of_a_film_atom_Å": 0.35, "it_and_its_neighbours_Å": "F 0.00 0.00 -1.96; Si -1.58 -0.56 -1.47; Ni -0.75 1.21 -3.51"}}, {"site_under_the_outermost_atoms_Å": 3.3, "the_guest_lies": "beside or over the vacancy, rather than in it", "formation_energy_eV": {"rev-vdW-DF2": 3.05, "RPBE": 3.48, "BEEF-vdW": 3.27, "r²SCAN+rVV10": 3.25, "range": "0.43 eV, 13% of their mean size", "signs": "agree"}, "energy_over_that_at_5.0_Å_eV": {"rev-vdW-DF2": -0.14, "RPBE": -0.15, "BEEF-vdW": -0.15, "r²SCAN+rVV10": -0.16, "range": "0.02 eV, 13% of their mean size", "signs": "agree"}, "in_rev-vdW-DF2": {"move_off_the_site_Å": 1.02, "height_over_the_clean_face's_outermost_atoms_Å": -3.58, "nearest_neighbours_Å": {"Si": [1.84, 1.87]}, "bader_charge_e": -0.98, "largest_move_of_a_film_atom_Å": 0.38, "it_and_its_neighbours_Å": "F 0.00 0.00 -3.58; Si 0.55 1.02 -5.01; Si -1.83 0.24 -3.28"}}, {"site_under_the_outermost_atoms_Å": 5.0, "the_guest_lies": "beside or over the vacancy, rather than in it", "formation_energy_eV": {"rev-vdW-DF2": 3.19, "RPBE": 3.63, "BEEF-vdW": 3.42, "r²SCAN+rVV10": 3.41, "range": "0.44 eV, 13% of their mean size", "signs": "agree"}, "in_rev-vdW-DF2": {"move_off_the_site_Å": 0.97, "height_over_the_clean_face's_outermost_atoms_Å": -5.33, "nearest_neighbours_Å": {"Si": [1.83, 1.88]}, "bader_charge_e": -0.98, "largest_move_of_a_film_atom_Å": 0.33, "it_and_its_neighbours_Å": "F 0.00 0.00 -5.33; Si -0.47 -1.08 -6.73; Si 1.82 -0.29 -4.95"}}], "doubts": ["Some of these results are doubtful; see the notes after them."], "notes_on_the_results": {"doubts": ["The state at 1.6 Å isn't the lowest that was found. A structure with the guest over 2.4 Å from the site lies 3.05 eV lower, in rev-vdW-DF2 on the structures' mesh, and such structures weren't sought for themselves."]}, "run_times": ["rev-vdW-DF2 single points on a crystal at several volumes in VASP, 2 runs (1 to 8 atoms): 356 to 1,259 s each on 16 vCPUs (AMD EPYC).", "RPBE single points on a crystal at several volumes in VASP, 2 runs (1 to 8 atoms): 41 to 200 s each on 16 vCPUs (AMD EPYC).", "BEEF-vdW single points on a crystal at several volumes in VASP, 2 runs (1 to 8 atoms): 380 to 592 s each on 16 vCPUs (AMD EPYC).", "r²SCAN+rVV10 single points on a crystal at several volumes in VASP, 2 runs (1 to 8 atoms): 106 to 719 s each on 16 vCPUs (AMD EPYC).", "a search with the learned potential PET-MAD, 5 runs (56 atoms): 47 to 101 s each on 16 vCPUs (AMD EPYC, Intel Xeon).", "rev-vdW-DF2 relaxation of a slab in VASP, with the learned potential PET-MAD choosing the steps, 11 runs (56 atoms): 355 to 2,015 s each on 16 vCPUs (AMD EPYC, Intel Xeon).", "rev-vdW-DF2 single point on a slab in VASP, with Bader's charges by critic2, 5 runs (56 atoms): 396 to 723 s each on 16 vCPUs (AMD EPYC, Intel Xeon).", "RPBE, BEEF-vdW and r²SCAN+rVV10 single points on a slab in VASP, 4 runs (56 atoms): 1,866 to 3,113 s each on 16 vCPUs (AMD EPYC).", "rev-vdW-DF2 test for spin in VASP, 4 runs (56 atoms): 1,423 to 4,091 s each on 16 vCPUs (AMD EPYC, Intel Xeon).", "rev-vdW-DF2 relaxation of a molecule, and its single points in four functionals, in VASP, 2 runs (2 atoms): 132 to 278 s each on 16 vCPUs (AMD EPYC, Intel Xeon)."]}